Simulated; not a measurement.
{"defect": "F in place of O", "place": "4.3 Å from the electrode's outer plane at interface 1, in the amorphous Al₂O₃", "stack": "amorphous Al₂O₃ between Ru(0001) electrodes", "series": ["F in place of O, in a stack of amorphous Al₂O₃ between Ru(0001) electrodes, by its depth"], "model": "The clean cell has 215 atoms and an area of 95 Å², with sides of 9.8 and 9.8 Å. It repeats the electrode and the oxide with no vacuum, so it's a shorted capacitor with two interfaces, whose outer planes of metal are 18.9 Å apart. The electrode is 5 atomic planes of hcp Ru(0001). It has r²SCAN's lattice. The oxide has its exact formula, with no further oxygen for the electrode. So thin a glass lies partly in layers along the electrodes. The learned potential PET-MAD melted the oxide and cooled it over 19 ps to its bulk's density, with springs that kept the electrode whole and the layers from mixing. r²SCAN took the lowest of 3 such stacks, tried 14 local disturbances on it (none of the last round lowered it by over 0.06 eV), and relaxed its atoms and period. It is one model, and a real interface has many structures. A barrier comes from a straight line through the oxide's inner potentials, extended towards the metal, though in a glass they can bend. ", "method": "Plane-wave PAW DFT, with waves that fade out about a cutoff of 510 eV and end at 561, a shifted 2×2×1 k-mesh and 0.2 eV of Gaussian smearing, extrapolated to none. The meta-GGA r²SCAN and the screened hybrid HSE06 each relaxed all the atoms, and the meta-GGA LAK is a single point on r²SCAN's structures. Each functional's last run had a search for lower electronic states, and a free spin unless a note says otherwise. A hybrid gives the oxide the widest gap of these, and is the least suited to the metal. The learned potential PET-MAD relaxed 14 starts at this site. r²SCAN relaxed 3 of the resulting forms, and then the lowest with its ions moved as for a higher and a lower charge. HSE06 began from r²SCAN's lowest, from any near rival of another charge, and with those moves if a level lay near the Fermi level. Before r²SCAN's lowest form was chosen, another learned potential relaxed 64 distortions of the best so far, and r²SCAN relaxed 3 of the new forms that it gave. The lattice is the clean stack's. Every formation energy includes r²SCAN's step to a 4×4×1 mesh, which is −0.04 eV. The oxide's band edges are its bulk's in the same functional, lined up by the potential at its inner atoms. A glass's lie in the tails of its bands. The cell is neutral, so any charge on the defect comes from the electrodes, whose Fermi level sets it. Every value is for this cell's 10.5 × 10¹³ defects per cm², with no correction to a lone defect. Inside the oxide that density favours smaller charges, lowers a positive defect's levels and raises a negative one's. No value has vibrations or temperature.", "known_errors": "Against 10 measured barriers for electrons, in stacks with stoichiometric interfaces, HSE06 was 1.34 eV off on average (42% of their size), mostly too low. That failed our check, as it did no better between like cases than predicting no change. Against 8 measured barriers for electrons, in stacks with oxidised interfaces, HSE06 was 0.80 eV off on average (25% of their size), mostly too low. That failed our check, as it did no better between like cases than predicting no change. A defect's shift of the barrier had the measured sign in 9 of 9 cases in HSE06, as a median over sites, though 7 of those medians were under 0.1 eV. No formation energy or size of a shift was checked. Where this model's barriers differ from a real gate's, a defect inside the oxide can take another charge there, and its energy differs by about its charge times that. In r²SCAN, doubling the cell's area (at one k-point) lowered the formation energies of charged defects inside the oxide by 0.07 to 0.21 eV in HfO₂ (four cases, averaging 3.5% of their mean size) and by 0.4 to 0.5 eV in SiO₂ (three, 23%). It moved two in amorphous Al₂O₃ by −0.1 and +0.7 eV, the second of which had rebuilt the small cell's glass, and two at an interface by up to 0.06 eV. A harder search, from other random starts, agreed within 0.02 eV in 22 of 23 sampled cases, and lowered one O vacancy in a glass by 1.4 eV (23%). Both used only PET-MAD. Further starts from another learned potential lowered 5 of 50 cases by over 0.1 eV, by a median of 0.4 eV (19%) and up to 4.8, and the method says whether this case had those. No search annealed, so a lower form can still be missed, above all in a glass.", "notes": ["The barrier's shift is this form's, and not the defect's in general. In r²SCAN another form is 0.06 eV higher, and at this cell's density shifts it by −0.88 eV instead of −1.08.", "In HSE06 charge +1 is only 0.05 eV higher.", "In LAK charge +1 is only 0.08 eV higher.", "In r²SCAN charge +1 is only 0.04 eV higher.", "With a free spin HSE06 makes a false magnet of this electrode (0.30 μB on its average atom), so its values here have no spin."], "conventions": "A formation energy exchanges atoms with F₂ molecules and O₂ molecules. Edges and peaks count from the Fermi level, and the near atoms' places from the defect, with z rising through the oxide from interface 1 to 2. The barrier runs from the Fermi level to the oxide's conduction edge, and HSE06's is for its own relaxed stack. The bands' shift fades towards a far electrode because the two are shorted. The barrier's shift follows that of the bands back to the nearer interface, and a positive one raises the electrode's effective work function. A peak is one in the density of Kohn–Sham states on the oxide's atoms near the defect, between −5 and +2.8 eV, and isn't a charge transition level. An orbital of both spins that lay wholly on those atoms would count as two states.", "the_site_in_the_clean_stack_in_r²SCAN": [{"atom": "O93", "bonds_angstrom": ["Al 1.74", "Al 1.82", "Al 1.90"], "bader_charge": -1.72}], "formation_energy_eV": {"HSE06": -0.27, "LAK": -0.27, "r²SCAN": -0.18}, "other_charge_states_found_eV_higher": {"HSE06": {"+1": 0.05}, "LAK": {"+1": 0.08}, "r²SCAN": {"+1": 0.04}}, "shift_of_that_barrier_eV": {"HSE06": -1.07, "LAK": -1.09, "r²SCAN": -1.08}, "agreement_of_the_functionals": {"formation_energy": "the same sign in all, with a spread of 0.09 eV, or 38% of its mean size", "shift_of_the_barrier": "the same sign in all, with a spread of 0.02 eV, or 2% of its mean size"}, "relaxed_structure": {"HSE06": {"bonds_angstrom": {"F216": {"Al88": 1.85, "Al136": 1.88}}, "new_bonds_between_host_atoms_angstrom": {"Al88–O195": 2.07, "Al94–O116": 2.13, "Al136–O179": 2.01, "Al163–O201": 1.89, "O181–Al207": 2.12}, "broken_bonds_angstrom": {"O161–Al163": 2.81, "Al168–O191": 2.7, "O179–Al182": 2.66}, "largest_move_of_a_host_atom_angstrom": {"within 5 Å": 0.79, "beyond": 0.3}, "near_atoms_angstrom": {"F216": [0.0, 0.0, 0.0], "Al88": [-1.19, -1.36, 0.39], "Al136": [1.48, 1.02, 0.54], "O179": [0.86, 0.29, 2.31], "O106": [2.39, 0.49, -0.93], "O99": [-1.89, -0.41, 1.81], "O78": [0.67, 2.58, 0.25], "O139": [-2.42, -0.78, -0.86], "O195": [0.38, -2.34, 1.3], "O181": [-0.55, -2.45, -1.02], "Al196": [-0.82, 0.75, 2.56], "Al163": [1.2, -2.87, -0.52], "Al168": [1.21, -1.48, 2.66], "O148": [2.65, -1.94, 0.13], "Al150": [-1.77, -1.82, -2.22], "Al211": [2.89, -1.12, -1.49], "O116": [-1.16, 2.5, 2.28]}}, "r²SCAN": {"bonds_angstrom": {"F216": {"Al88": 1.85, "Al136": 1.87}}, "new_bonds_between_host_atoms_angstrom": {"Al88–O195": 2.08, "Al136–O179": 2.02, "Al163–O201": 1.89, "O181–Al207": 2.12}, "broken_bonds_angstrom": {"O161–Al163": 2.81, "Al168–O191": 2.64, "O179–Al182": 2.61}, "largest_move_of_a_host_atom_angstrom": {"within 5 Å": 0.77, "beyond": 0.28}}}, "other_minima_without_the_electronic_search": {"HSE06": [{"eV_higher": 0.05, "bonded_to": "two Al"}], "r²SCAN": [{"eV_higher": 0.04, "bonded_to": "two Al"}]}, "electrons": {"HSE06": {"those_edges_as_the_layer_of_defects_shifts_them_eV": {"valence": -3.38}, "peaks_that_it_adds_in_that_gap": "none found", "bader_electrons_gained_by_the_electrode": 0.49, "bader_charges": {"F216": -0.92, "Al88": 2.6, "Al136": 2.59}, "their_changes_from_the_clean_stack": {"Al88": 0.01, "Al136": 0.02}, "shift_of_the_oxide's_bands_eV_by_distance_from_that_interface": {"4 Å": -0.2, "8 Å": -0.68, "10 Å": -0.45, "13 Å": -0.29, "15 Å": -0.12}}, "LAK": {"those_edges_as_the_layer_of_defects_shifts_them_eV": {"valence": -2.7, "conduction": 1.78}, "peaks_that_it_adds_in_that_gap": "none found", "bader_electrons_gained_by_the_electrode": 0.52, "bader_charges": {"F216": -0.93, "Al88": 2.61, "Al136": 2.61}, "their_changes_from_the_clean_stack": {"Al88": 0.01, "Al136": 0.02}, "spin_on_the_near_atoms_muB": 0.0, "shift_of_the_oxide's_bands_eV_by_distance_from_that_interface": {"4 Å": -0.2, "8 Å": -0.68, "10 Å": -0.47, "13 Å": -0.31, "15 Å": -0.13}}, "r²SCAN": {"those_edges_as_the_layer_of_defects_shifts_them_eV": {"valence": -2.58, "conduction": 1.79}, "peaks_that_it_adds_in_that_gap": "none found", "bader_electrons_gained_by_the_electrode": 0.5, "bader_charges": {"F216": -0.92, "Al88": 2.6, "Al136": 2.6}, "their_changes_from_the_clean_stack": {"Al88": 0.01, "Al136": 0.02}, "spin_on_the_near_atoms_muB": 0.0, "shift_of_the_oxide's_bands_eV_by_distance_from_that_interface": {"4 Å": -0.2, "8 Å": -0.67, "10 Å": -0.46, "13 Å": -0.3, "15 Å": -0.12}}}, "run_times": ["search of the defect's forms with the learned potential PET-MAD (215 atoms): 225 s on 16 vCPUs (Intel Xeon).", "relaxation with r²SCAN, 10 runs (215 atoms): 51 to 612 s each on 16 vCPUs (AMD EPYC, AMD EPYC 9755, Intel Xeon 6975P-C).", "single point with r²SCAN, 5 runs (215 atoms): 232 to 678 s each on 16 vCPUs (AMD EPYC).", "relaxations with a learned potential, and not DFT (215 atoms): 16 s on one shared H100.", "single point with HSE06, 3 runs (215 atoms): 47 to 897 s each on one H200.", "single point with HSE06 (215 atoms): 46 s on one H100.", "relaxation with HSE06 (215 atoms): 26 s on one H100.", "relaxation with HSE06, 2 runs (215 atoms): 324 to 1,564 s each on 32 vCPUs (AMD EPYC, Intel Xeon).", "relaxation with HSE06 (215 atoms): 25 s on one H200.", "single point with HSE06 (215 atoms): 1,494 s on 32 vCPUs (AMD EPYC).", "single point with LAK, 3 runs (215 atoms): 1,353 to 2,781 s each on 16 vCPUs (AMD EPYC, Intel Xeon)."]}